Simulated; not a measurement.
{"formula": "AgSnSeF", "space_group": "P4/nmm", "property": "phonon spectrum", "method": {"name": "harmonic phonons by finite displacements in r²SCAN", "program": "Our DFT code for the forces and phonopy 4.13 for the interpolation, with our own scripts for the force constants and sums", "known_error": "In our tests of r²SCAN, 11 of 136 crystals with a measured structure had an imaginary mode, and in 7 crystals whose lowest mode was at 20i to 73i cm⁻¹, VASP's lay within 9 cm⁻¹ of it."}, "notes": ["The force constants are from frozen waves at 7 distinct wavevectors, on a superlattice that is at least 11 Å across.", "The LO–TO splitting is from Born charges and ε∞ found by perturbation theory in our DFT code with r²SCAN.", "The optical frequencies at Γ are without the shift of the longitudinal modes.", "The zone's boundary is listed only where a wave doubles the cell.", "The dispersion's lines are in the reciprocal axes of the conventional cell, and run from Γ up to the wave that doubles the primitive cell. A point with * is interpolated, which is least sure for the lowest branches, and can make a real mode imaginary. At ζ = 0 the longitudinal modes have their shift for that direction.", "A negative frequency is an imaginary one.", "The values leave out spin–orbit coupling.", "The remaining notes are on the crystal's structure and ground state.", "r²SCAN puts Cu's and Ag's filled d levels too high, so such a compound's gap is typically 0.6 to 1.1 eV too narrow, and can close."], "caution": "Some of these results are doubtful; see the notes after them.", "values": {"has_imaginary_modes": true, "most_imaginary_frequency_cm-1": -97, "most_imaginary_at": "Γ", "highest_frequency_cm-1": 339, "optical_frequencies_at_gamma_cm-1": [-97, -97, -82, -82, 42, 42, 60, 68, 81, 81, 110, 110, 110, 128, 128, 134, 160, 186, 194, 194, 242], "highest_longitudinal_frequency_at_gamma_cm-1": 339, "frequencies_at_zone_boundary_cm-1": {"Z": [-91, -91, -81, -81, 27, 27, 46, 46, 52, 61, 63, 63, 68, 107, 107, 134, 134, 140, 158, 167, 185, 193, 193, 339], "M": [-68, -68, 24, 24, 34, 34, 54, 54, 88, 88, 96, 96, 121, 121, 121, 121, 129, 129, 153, 153, 158, 158, 206, 206], "R": [-67, -67, -36, -36, 60, 60, 77, 77, 81, 81, 87, 87, 103, 103, 125, 125, 134, 134, 152, 152, 179, 179, 184, 184], "X": [-65, -65, -47, -47, 52, 52, 77, 77, 83, 83, 100, 100, 103, 103, 108, 108, 139, 139, 152, 152, 179, 179, 184, 184], "A": [-61, -61, 25, 25, 30, 30, 54, 54, 88, 88, 94, 94, 120, 120, 122, 122, 125, 125, 153, 153, 158, 158, 204, 204]}, "dispersion_cm-1": {"(ζ, 0, 0)": {"ζ = 0": [-97, -82, -82, 0, 0, 0, 37, 42, 60, 68, 81, 81, 109, 110, 110, 128, 128, 134, 160, 176, 186, 194, 194, 242], "ζ = 1/8*": [-93, -80, -73, 17, 19, 33, 40, 48, 49, 68, 73, 83, 97, 110, 122, 127, 128, 129, 149, 178, 190, 192, 195, 231], "ζ = 1/4*": [-84, -74, -40, 19, 20, 39, 53, 58, 66, 70, 70, 84, 87, 113, 119, 120, 122, 138, 145, 174, 182, 186, 199, 209], "ζ = 3/8*": [-72, -67, -48, -36, 48, 57, 61, 72, 80, 86, 86, 88, 100, 110, 112, 114, 128, 137, 145, 172, 173, 178, 192, 193], "ζ = 1/2": [-65, -65, -47, -47, 52, 52, 77, 77, 83, 83, 100, 100, 103, 103, 108, 108, 139, 139, 152, 152, 179, 179, 184, 184]}, "(ζ, ζ, 0)": {"ζ = 0": [-97, -82, -82, 0, 0, 0, 37, 42, 60, 68, 81, 81, 109, 110, 110, 128, 128, 134, 160, 176, 186, 194, 194, 242], "ζ = 1/8*": [-94, -72, -69, 19, 21, 31, 43, 45, 54, 69, 72, 87, 90, 112, 121, 125, 127, 131, 148, 182, 186, 192, 193, 222], "ζ = 1/4*": [-87, -50, -25, -19, 11, 27, 52, 63, 74, 75, 83, 85, 109, 115, 116, 118, 123, 142, 145, 165, 173, 179, 193, 207], "ζ = 3/8*": [-76, -56, 7, 25, 35, 51, 54, 59, 74, 84, 88, 96, 116, 120, 121, 122, 125, 139, 150, 151, 162, 162, 199, 208], "ζ = 1/2": [-68, -68, 24, 24, 34, 34, 54, 54, 88, 88, 96, 96, 121, 121, 121, 121, 129, 129, 153, 153, 158, 158, 206, 206]}, "(0, 0, ζ)": {"ζ = 0": [-97, -97, -82, -82, 0, 0, 0, 42, 42, 68, 81, 81, 87, 110, 110, 128, 128, 134, 160, 166, 186, 194, 194, 339], "ζ = 1/8*": [-96, -96, -82, -82, 9, 9, 15, 42, 42, 68, 79, 79, 84, 110, 110, 129, 129, 135, 160, 167, 186, 194, 194, 339], "ζ = 1/4*": [-94, -94, -82, -82, 18, 18, 29, 42, 42, 68, 74, 74, 78, 108, 108, 131, 131, 137, 159, 167, 186, 194, 194, 339], "ζ = 3/8*": [-92, -92, -82, -82, 25, 25, 43, 44, 44, 67, 67, 68, 69, 107, 107, 133, 133, 139, 158, 167, 185, 193, 193, 339], "ζ = 1/2": [-91, -91, -81, -81, 27, 27, 46, 46, 52, 61, 63, 63, 68, 107, 107, 134, 134, 140, 158, 167, 185, 193, 193, 339]}}, "density_of_states": {"bin_width_cm-1": 20, "percent_of_modes": [1, 5, 10, 9, 12, 11, 11, 8, 7, 8, 3, 0, 0, 0, 0, 0, 0], "percent_imaginary": 15.3}, "mean_frequency_cm-1": null, "zero_point_energy_meV_per_atom": null, "vibrational_entropy_J_per_K_mol_atoms": null, "isochoric_heat_capacity_J_per_K_mol_atoms": null}, "structure": {"origin_choice": 2, "cell": {"a": 4.059, "c": 9.476}, "sites": [["Ag", "2a", 0.75, 0.25, 0], ["Sn", "2c", 0.25, 0.25, 0.3452], ["Se", "2c", 0.25, 0.25, 0.7984], ["F", "2b", 0.75, 0.25, 0.5]], "relaxed_in": "r²SCAN", "starting_structure": "a calculated one from the Open Quantum Materials Database"}, "ground_state": {"method": "r²SCAN", "program": "our DFT code", "energy_above_hull_meV_per_atom": 88, "magnetic_order": "none"}, "notes_on_the_results": {"notes": ["There are imaginary modes at 7 of the 7 wavevectors that were calculated. The lowest calculated mode is 97i cm⁻¹ at Γ. It has 40% of its kinetic energy on Sn, 31% on F and 28% on Se, and moves the atoms mostly perpendicular to c. F moves furthest. So the crystal would distort at 0 K, unless zero-point motion prevents it. Heat can make such a structure stable, which harmonic phonons can't show.", "The sums over the modes don't count as values, since they need every mode to be real. With every imaginary mode, which is 15.3% of all, taken as a real one of the same size, the sums over the zone give a mean frequency of 104 cm⁻¹, a zero-point energy of 19.4 meV per atom, and at 298 K an entropy of 46.5 and a heat capacity of 24.3 J/(K·mol of atoms)."]}, "run_times": {"this_property": ["Our DFT code, r²SCAN single point, 9 runs (8 atoms, 144 k-points): 11 to 27 s each on 4 vCPUs (AMD EPYC), summing to 3.4 min.", "Our DFT code, r²SCAN single point, 22 runs: from 13 s (16 atoms, 72 k-points) to 30 s (32 atoms, 36 k-points) on 16 vCPUs (AMD EPYC), summing to 7.1 min.", "Our DFT code, r²SCAN DFPT permittivity and Born charges with their ground state (8 atoms, 100 k-points, further k-points of its own for the field's response): 44 s on 4 vCPUs (AMD EPYC).", "phonopy, phonon spectrum and thermal properties from given force constants (8 atoms): 2 s on 4 vCPUs (AMD EPYC).", "phonopy, phonon density of states from given force constants (8 atoms): 1 s on 4 vCPUs (AMD EPYC).", "phonopy, phonon dispersion from given force constants (8 atoms): 1 s on 4 vCPUs (AMD EPYC).", "Together these used 2.2 vCPU-hours."]}}